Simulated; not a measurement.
{"formula": "Na2LaAcTe4", "space_group": "P2/m", "property": "spin–orbit splittings at the band edges", "method": {"name": "r²SCAN with spin–orbit coupling", "program": "dft", "known_error": "In our tests on 11 semiconductors with no atom heavier than tellurium, r²SCAN's split-off energies were typically 5% under the measured ones (in Carrier and Wei, arXiv:cond-mat/0403409), while its gaps are usually too narrow, and its spin splittings have had only one test against measurement (Sakano et al., arXiv:1205.3005)."}, "notes": ["The bands, and so the gap, were made self-consistent with spin–orbit coupling, with no atom moved.", "The crystal has an inversion, which with time reversal keeps every level twofold, so no band's spins are split.", "Coordinates of k are in the reciprocal axes of the conventional cell.", "The remaining notes are on the crystal's structure and ground state.", "The gap in r²SCAN+rVV10 is typically 20 to 30% too narrow, by our tests.", "With spin–orbit coupling a gap in r²SCAN+rVV10 is usually too narrow, so it needn't be nearer the real one than the gap without."], "values": {"r²SCAN_gap_without_the_coupling_eV": 1.86, "r²SCAN_gap_with_the_coupling_eV": 1.64, "valence_top_at": "Γ", "conduction_bottom_at": "zone-boundary point k = (0.5, 0.5, −0.5)", "valence_spin_splitting_meV": 0, "valence_spin_splitting_coefficient_α_eV_Å": 0, "conduction_spin_splitting_meV": 0, "conduction_spin_splitting_coefficient_α_eV_Å": 0}, "structure": {"cell": {"a": 7.894, "b": 4.683, "c": 8.115, "beta": 110.03}, "sites": [["Na", "1a", 0, 0, 0], ["Na", "1f", 0, 0.5, 0.5], ["La", "1e", 0.5, 0.5, 0], ["Ac", "1g", 0.5, 0, 0.5], ["Te", "2m", 0.2528, 0, 0.7573], ["Te", "2n", 0.2484, 0.5, 0.2429]], "relaxed_in": "r²SCAN+rVV10", "starting_structure": "a calculated one from the Alexandria database"}, "ground_state": {"method": "r²SCAN+rVV10", "program": "dft", "energy_above_hull_meV_per_atom": 3, "magnetic_order": "none"}, "notes_on_the_results": {"notes": ["Without the coupling, neither edge is a threefold level that lies clear of the other bands, so no split-off energy is given."]}, "run_times": {"this_property": ["r²SCAN single point, 2 runs (8 atoms): 15 s (32 k-points) and 45 s (128 k-points) on 4 vCPUs (Intel Xeon).", "r²SCAN single point with band energies, 4 runs (8 atoms, 32 k-points): from 17 s (bands at 8 k-points) to 57 s (bands at 96 k-points) on 4 vCPUs (Intel Xeon), summing to 2.2 min.", "r²SCAN+SOC single point with band energies (8 atoms, 32 k-points, with a search for the band edges over many further k-points): 5.5 min on 16 vCPUs (Intel Xeon).", "Together these used 1.7 vCPU-hours."]}}